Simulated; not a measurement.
{"formula": "V(SO4)2", "space_group": "P1", "property": "effective masses", "method": {"name": "r²SCAN+U without spin–orbit coupling or phonons, as the bare bands' conductivity masses, averaged over each edge's carriers at 300 K", "program": "The DFT code and BoltzTraP2 26.3.1"}, "notes": ["A carrier's mass is the harmonic mean over directions.", "The distance to the next band is the least at one k-point, among the states within 0.1 eV of the edge.", "A density-of-states mass is that of one band with both spins which would hold as many carriers.", "The moments are held in their order, which a real crystal may have lost at 300 K. Another order, even of nearly the same energy, can halve or double a heavy mass.", "Values are capped at 50 mₑ. A heavier mass is only rough, and the interpolation's noise can make it far too light.", "These masses can depend strongly on the U, and with the same U two codes differed by a quarter in one of our tests. Real carriers in such a crystal may hop as small polarons, which are left out.", "Coordinates of k are in the reciprocal axes of the conventional cell.", "The remaining notes are on the crystal's structure and ground state.", "r²SCAN+U can choose the wrong magnetic order, or give one to a crystal that really has none.", "A U can give moments to a compound with one d electron that really has none, as it does the metal SrVO₃, and VO₂, whose ions really pair.", "With a U, an order of the d orbitals can distort a crystal far more than it really does."], "caution": "Some of these results are doubtful; see the notes after them.", "values": {"electron_mass_mₑ": 6.5, "electron_masses_by_direction_mₑ": {"at 11° from [10−1]": 4.0, "at 15° from [101]": 5.2, "normal to the ac plane": "over 50"}, "electron_density_of_states_mass_mₑ": 5.0, "effective_density_of_conduction_states_at_300_K_per_cm3": 2.8e+20, "conduction_bottom_at": "Γ", "distance_to_the_next_conduction_band_of_its_spin_eV": 0.02, "distance_to_the_conduction_bottom_of_the_other_spin_eV": 0.91, "hole_mass_mₑ": 38, "hole_masses_by_direction_mₑ": {"at 3° from c": 20, "at 2° from the normal to the ac plane": "over 50", "at 3° from a": "over 50"}, "hole_density_of_states_mass_mₑ": 9.8, "effective_density_of_valence_states_at_300_K_per_cm3": 7.7e+20, "valence_top_at": "zone-boundary point k = (0, 0, 0.5)", "distance_to_the_next_valence_band_of_its_spin_eV": 0.21, "distance_to_the_valence_top_of_the_other_spin_eV": 0.78}, "structure": {"cell": {"a": 8.161, "b": 8.216, "c": 8.699, "alpha": 117.21, "beta": 90.6, "gamma": 119.67}, "sites": [["V", "1a", 0, 0, 0], ["V", "1a", 0.1926, 0.4248, 0.6232], ["V", "1a", 0.4939, 0.9918, 0.4883], ["S", "1a", 0.1074, 0.4914, 0.3037], ["S", "1a", 0.3066, 0.2103, 0.8011], ["S", "1a", 0.3687, 0.1959, 0.3062], ["S", "1a", 0.5879, 0.9146, 0.8116], ["S", "1a", 0.8207, 0.9457, 0.3181], ["S", "1a", 0.8854, 0.5031, 0.818], ["O", "1a", 0.0828, 0.5624, 0.7806], ["O", "1a", 0.1383, 0.3233, 0.1671], ["O", "1a", 0.1564, 0.055, 0.8521], ["O", "1a", 0.1916, 0.0081, 0.1381], ["O", "1a", 0.1973, 0.2925, 0.7522], ["O", "1a", 0.2001, 0.5433, 0.4879], ["O", "1a", 0.2446, 0.7014, 0.3137], ["O", "1a", 0.2897, 0.2608, 0.4588], ["O", "1a", 0.322, 0.0609, 0.6314], ["O", "1a", 0.4491, 0.0789, 0.3386], ["O", "1a", 0.474, 0.6772, 0.7536], ["O", "1a", 0.4859, 0.3873, 0.9435], ["O", "1a", 0.5126, 0.37, 0.2885], ["O", "1a", 0.5255, 0.0385, 0.9382], ["O", "1a", 0.5589, 0.9151, 0.6351], ["O", "1a", 0.6109, 0.8628, 0.3151], ["O", "1a", 0.722, 0.3041, 0.6504], ["O", "1a", 0.8004, 0.0025, 0.8658], ["O", "1a", 0.8334, 0.9501, 0.1457], ["O", "1a", 0.8674, 0.6859, 0.8388], ["O", "1a", 0.8847, 0.484, 0.9718], ["O", "1a", 0.8868, 0.8229, 0.3344], ["O", "1a", 0.9074, 0.4221, 0.2791], ["O", "1a", 0.9323, 0.184, 0.469]], "relaxed_in": "r²SCAN+U (U = 1 eV on V)", "starting_structure": "a calculated one from the Materials Project"}, "ground_state": {"method": "r²SCAN+U", "program": "dft", "energy_above_hull_meV_per_atom": 18, "magnetic_order": "ferromagnetic", "kind_of_order_is_decided_in_this_method": false}, "notes_on_the_results": {"notes": ["Electrons, whose edge lies at Γ: 4.00 mₑ at 11° from [10−1], 5.16 at 15° from [101] and 59 normal to the ac plane, with a harmonic mean of 6.52. Their density-of-states mass, that of one band with both spins which would hold as many carriers as all their valleys do, is 4.98 mₑ. At the edge's own wavevector, the next band of its spin lies 0.13 eV higher. Among the states within 0.1 eV of the edge, that vertical distance falls to about 0.02 eV. The other spin's edge lies about 0.91 eV higher.", "Holes, whose edge lies at the zone-boundary point k = (0, 0, 0.5): 20.2 mₑ at 3° from c, 57 at 2° from the normal to the ac plane and 89 at 3° from a, with a harmonic mean of 38.3. Their density-of-states mass, that of one band with both spins which would hold as many carriers as all their valleys do, is 9.81 mₑ. At the edge's own wavevector, the next band of its spin lies 0.29 eV lower. Among the states within 0.1 eV of the edge, that vertical distance falls to about 0.21 eV. The other spin's edge lies about 0.78 eV lower.", "HSE06 puts the conduction bottom at zone-boundary point k = (0, 0.5, 0), so the electrons' masses may differ from these.", "The gap of these bands, 0.87 eV, is well under HSE06's, 2.38, but HSE06 can overstate the gaps of such compounds, so either may be the nearer.", "The remaining notes are on the crystal's structure and ground state.", "The crystal's relaxation began in space group R3 with 33 atoms in the primitive cell, and didn't keep that symmetry.", "The crystal lies 18 meV per atom above another structure of this formula, one from the Materials Project in space group Pbca.", "The magnetic order is undecided, since the lowest states are too close to rank with confidence.", "The gap depends on the order: in r²SCAN+U and on the same k-points, another state, with opposed spins and no net moment, has a gap that is 0.11 eV wider."], "on_the_method": {"known_error": "We have no test on magnets or on bands as narrow as its electrons' and holes', whose masses depend strongly on the functional and the U, and whose real carriers often hop as small polarons."}}, "run_times": {"this_property": ["r²SCAN+U single point with band energies, 5 runs (33 atoms, 120 k-points, spin-polarised): from 77 s (bands at 1 k-point) to 4.5 min (bands at 320 k-points) on 16 vCPUs (AMD EPYC), summing to 15 min.", "BoltzTraP2, band interpolation and Boltzmann transport (33 atoms, 7 bands, 326 irreducible k-points): 3 s on 4 vCPUs (AMD EPYC).", "Together these used 4.0 vCPU-hours."]}}